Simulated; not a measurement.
{"material": "amorphous SiO₂/largely crystalline HfO₂ with an oxide layer of 75% Ce and 25% Tc", "family": "dipole layers between amorphous silica and largely crystalline hafnia", "design": {"dopant": "Ce", "codopant": "Tc", "share": 25}, "added_cations_1e14_per_cm2": {"Ce": 5.44, "Tc": 1.81}, "method": "Learned potentials made this structure. NEP89 quenched the two films, and PET-MAD relaxed them, and then, with every mass set to 25 u, melted the middle of the stack at 5000 K, held it at 3200 K for 4.5 ps, cooled it to 1400 K in 9 ps and then to 100 K, and relaxed it. r²SCAN at 500 eV (PAW, Γ point, dipole correction) then relaxed it for up to 12 steps, towards 0.12 eV/Å. Atoms tagged 0 stayed where the potentials put them, and those tagged 2 moved as one body. The undoped stacks' and crystalline oxides' values were calculated beforehand in the DFT code, with the same PAW files. A threshold shift is the vacuum step of a blank, which is the same stack with a layer of HfO₂, less this stack's. In trials with Tc alone, no chain of bonds joined the silica to the hafnia in 8 of 11 cells. The shift of such a cell is that of two separate faces with the oxide between them, and not of a bonded gate stack.", "check_against_measurements": "This method missed its check: for six elements, differences between mean shifts were 0.32 V off, where 0.25 was allowed and predicting no change gives 0.44. That supports a large change's direction, and not its size. The other quantities are unchecked. No measured shift was compared for Ce. No measured shift was compared for Tc.", "limits": "There is no silicon channel, gate metal or fixed charge, and the layer was put at the interface by hand. The potentials have no explicit long-range electrostatics. PET-MAD's energies favour large dipoles more than r²SCAN's do, so it probably exaggerates differences between layers. The slab's free faces can set its gap. The melt's height is fixed by an assumed volume for each oxide, which the added thickness mostly repeats.", "note": "This is one small glass. Its step scatters from glass to glass by 0.6 to 1.2 V, depending on the layer, so only the mean of many is a prediction. A state's shares are as the DFT code divides it among the atoms, and another division would give other shares.", "zero_of_the_shifts": "The blank only adds HfO₂ to HfO₂, which should shift nothing, yet its vacuum step lies 0.26 ± 0.05 V from that of the stack with no layer, for an unknown cause. So the zero of these shifts is unsure by about that much, and those from the blank were mostly more negative than the measured ones.", "threshold_shift_of_all_cells_V": {"mean": -0.52, "standard_error": 0.061, "cells": 114, "mean_from_the_stack_with_no_layer": -0.253}, "r2SCAN": {"vacuum_step_hafnia_less_silica_eV": -1.419, "slab_gap_eV": 0.455, "highest_filled_state_shares": {"Si": 0.04, "O": 0.94, "Hf": 0.0, "Ce": 0.02, "Tc": 0.0}, "lowest_empty_state_shares": {"Si": 0.0, "O": 0.25, "Hf": 0.02, "Ce": 0.47, "Tc": 0.27}, "threshold_shift_V": -0.186, "largest_force_left_eV_per_angstrom": 0.105, "dopants": {"Ce": {"effective_coordination_number": 4.36, "oxygen_bond_angstrom": 2.193, "share_of_its_oxygens_on_Si": 0.36, "share_of_its_oxygens_on_Hf": 0.61}, "Tc": {"effective_coordination_number": 4.6, "oxygen_bond_angstrom": 1.795, "share_of_its_oxygens_on_Si": 0.2, "share_of_its_oxygens_on_Hf": 0.5}}, "Si_O_Si_bridges": 42, "oxygens_on_one_Si": 13, "O_O_bonds": 0}, "structure_from_the_learned_potentials": {"cell_angstrom": [10.5, 10.5, 30.0], "elements": "Si Si O O Si O O Si O Si Si Si O O O O Si Si O O O O Si O O O O O Si O Si O O O O O Si O Si O Si O O O O O O O O O Si O Si Si Si Si O Si O O O O O Si Si O O O O O O Si O Hf O Hf O O O O O O O O O Hf O Hf Hf O O O O O O Hf Hf O Hf Hf O O O O O O Hf Hf O Hf Hf Hf O O Hf O Hf O O Hf O Hf O O Hf Hf O Hf O O O O O O Hf O O O O Hf O Hf O O O Ce O O O O O O Ce Ce O Ce O O Tc O O O O O Tc O Ce O O O Ce", "tags": "011000010001101000101101010110100101011010111000000101110001111011010101222121111121211212211212111121122221112122212222222212112221112211221111111111111111111111111111111", "positions_angstrom": [[4.136, 7.156, 6.334], [4.27, 1.109, 16.111], [7.648, 2.287, 11.306], [8.192, 3.64, 8.653], [0.783, 10.255, 5.986], [3.46, 0.611, 9.018], [5.888, 6.121, 8.553], [3.921, 6.026, 11.597], [10.328, 5.417, 7.931], [1.398, 2.364, 6.48], [1.23, 7.497, 5.905], [5.797, 4.926, 13.712], [3.56, 1.164, 14.524], [1.045, 3.868, 6.056], [5.173, 2.084, 10.142], [9.166, 0.664, 8.851], [3.33, 0.616, 7.411], [4.938, 7.411, 8.95], [1.098, 10.362, 13.009], [4.761, 0.127, 6.872], [5.823, 3.416, 13.07], [5.931, 4.799, 15.32], [5.347, 4.935, 7.531], [3.203, 0.538, 11.754], [4.253, 4.158, 8.44], [8.339, 9.594, 10.812], [7.31, 9.97, 7.087], [1.337, 6.588, 9.86], [9.226, 8.272, 10.865], [4.71, 5.647, 6.215], [8.172, 3.588, 10.291], [0.608, 2.029, 7.861], [0.932, 1.259, 5.351], [1.045, 0.82, 10.115], [3.703, 7.352, 7.893], [3.93, 4.532, 10.952], [5.804, 9.42, 7.156], [6.496, 4.225, 10.271], [8.507, 5.769, 12.472], [8.168, 1.87, 6.706], [10.402, 1.665, 9.312], [9.794, 10.191, 6.583], [7.719, 0.275, 19.961], [8.063, 2.48, 13.974], [2.54, 6.828, 12.005], [0.265, 6.257, 5.462], [1.03, 7.616, 7.535], [5.348, 8.243, 6.088], [2.071, 10.156, 7.005], [5.714, 8.797, 8.659], [7.937, 3.423, 7.079], [9.79, 2.812, 10.217], [8.584, 0.428, 7.33], [2.505, 0.162, 10.314], [4.986, 3.707, 9.963], [1.655, 7.715, 10.981], [6.418, 3.913, 6.902], [10.377, 4.962, 6.369], [2.784, 7.264, 5.478], [4.533, 7.08, 10.479], [2.38, 9.024, 10.337], [8.75, 4.808, 11.23], [10.387, 7.246, 21.311], [0.256, 6.779, 8.7], [6.978, 2.284, 12.808], [0.038, 5.678, 19.426], [2.973, 2.084, 6.781], [9.509, 7.591, 9.388], [0.846, 8.879, 5.135], [8.454, 7.313, 11.944], [8.918, 4.305, 6.124], [9.779, 5.53, 15.251], [3.727, 0.408, 24.801], [10.347, 7.406, 23.337], [6.213, 2.156, 23.037], [8.747, 6.221, 20.602], [6.211, 5.655, 23.044], [5.758, 9.135, 11.569], [5.152, 3.393, 21.144], [8.406, 6.162, 18.469], [3.294, 4.911, 16.657], [6.347, 0.779, 12.823], [0.962, 9.154, 23.045], [2.272, 7.472, 21.014], [0.96, 5.657, 23.05], [1.887, 9.616, 17.374], [5.438, 10.466, 16.048], [2.434, 2.157, 24.429], [9.184, 0.23, 18.395], [8.976, 3.905, 24.806], [8.936, 2.161, 22.842], [2.334, 9.233, 19.337], [5.291, 9.262, 19.085], [3.689, 2.163, 22.845], [5.341, 6.778, 18.124], [10.347, 3.906, 23.334], [9.125, 4.17, 18.357], [0.707, 0.69, 18.561], [1.552, 5.425, 17.464], [1.528, 5.601, 20.77], [6.212, 9.155, 23.042], [0.825, 5.382, 15.603], [0.387, 3.855, 21.25], [3.688, 9.154, 22.848], [3.725, 3.905, 24.804], [8.934, 5.655, 22.849], [2.433, 5.655, 24.434], [0.882, 9.038, 20.691], [7.139, 3.545, 17.963], [6.362, 9.242, 20.705], [2.433, 9.154, 24.432], [0.833, 2.078, 20.082], [8.976, 0.408, 24.796], [8.974, 7.406, 24.807], [7.682, 9.154, 24.43], [2.673, 3.269, 20.161], [10.35, 0.406, 23.329], [6.534, 3.904, 24.855], [3.684, 5.655, 22.847], [7.684, 2.157, 24.426], [3.724, 7.405, 24.802], [5.1, 0.406, 23.331], [6.537, 0.408, 24.855], [1.284, 3.904, 24.861], [3.773, 7.723, 19.484], [7.682, 5.654, 24.432], [4.996, 7.716, 21.122], [5.69, 8.692, 17.128], [1.287, 0.407, 24.855], [1.284, 7.408, 24.865], [6.534, 7.406, 24.858], [4.738, 1.774, 19.069], [5.339, 0.614, 21.262], [2.674, 0.902, 20.752], [5.096, 3.905, 23.33], [8.936, 9.152, 22.847], [2.849, 5.818, 19.187], [7.623, 7.743, 20.721], [0.962, 2.158, 23.042], [5.097, 7.404, 23.331], [8.948, 4.464, 16.206], [9.384, 7.746, 17.637], [7.091, 5.744, 13.215], [9.315, 2.234, 19.434], [3.612, 8.495, 17.305], [6.407, 8.924, 13.573], [0.235, 8.257, 11.615], [3.012, 0.749, 17.026], [6.097, 7.926, 15.267], [8.517, 9.558, 14.047], [9.941, 8.894, 19.284], [10.283, 9.578, 16.674], [7.303, 2.631, 15.955], [6.397, 0.292, 10.588], [0.593, 3.704, 18.049], [7.429, 2.287, 20.725], [3.8, 9.007, 13.372], [5.012, 2.506, 16.373], [2.763, 10.338, 13.568], [0.161, 0.429, 21.206], [8.567, 1.358, 16.896], [8.086, 4.296, 20.393], [9.604, 5.491, 13.632], [4.618, 5.851, 13.062], [3.998, 2.059, 20.55], [9.33, 7.089, 15.654], [5.099, 4.81, 17.418], [0.958, 7.402, 17.494], [7.78, 9.041, 17.629], [2.01, 9.632, 15.149], [10.306, 8.998, 14.526]]}, "structure_after_r2SCAN": {"cell_angstrom": [10.5, 10.5, 30.0], "elements": "Si Si O O Si O O Si O Si Si Si O O O O Si Si O O O O Si O O O O O Si O Si O O O O O Si O Si O Si O O O O O O O O O Si O Si Si Si Si O Si O O O O O Si Si O O O O O O Si O Hf O Hf O O O O O O O O O Hf O Hf Hf O O O O O O Hf Hf O Hf Hf O O O O O O Hf Hf O Hf Hf Hf O O Hf O Hf O O Hf O Hf O O Hf Hf O Hf O O O O O O Hf O O O O Hf O Hf O O O Ce O O O O O O Ce Ce O Ce O O Tc O O O O O Tc O Ce O O O Ce", "tags": "011000010001101000101101010110100101011010111000000101110001111011010101222121111121211212211212111121122221112122212222222212112221112211221111111111111111111111111111111", "positions_angstrom": [[4.136, 7.156, 6.334], [4.56, 1.188, 15.797], [7.657, 2.33, 11.235], [8.192, 3.64, 8.653], [0.783, 10.255, 5.986], [3.46, 0.611, 9.018], [5.888, 6.121, 8.553], [3.977, 6.075, 11.593], [10.328, 5.417, 7.931], [1.398, 2.364, 6.48], [1.23, 7.497, 5.905], [5.91, 5.012, 13.714], [3.725, 1.35, 14.278], [1.045, 3.868, 6.056], [5.177, 2.138, 10.121], [9.166, 0.664, 8.851], [3.33, 0.616, 7.411], [4.938, 7.411, 8.95], [1.16, 10.609, 12.875], [4.761, 0.127, 6.872], [5.919, 3.46, 13.169], [5.96, 4.985, 15.331], [5.347, 4.935, 7.531], [3.25, 0.646, 11.627], [4.253, 4.158, 8.44], [8.411, 9.653, 10.836], [7.31, 9.97, 7.087], [1.336, 6.591, 9.874], [9.245, 8.303, 10.871], [4.71, 5.647, 6.215], [8.216, 3.628, 10.276], [0.608, 2.029, 7.861], [0.932, 1.259, 5.351], [1.022, 0.79, 10.095], [3.703, 7.352, 7.893], [3.966, 4.578, 10.972], [5.804, 9.42, 7.156], [6.516, 4.282, 10.288], [8.641, 5.816, 12.434], [8.168, 1.87, 6.706], [10.4, 1.671, 9.3], [9.794, 10.191, 6.583], [7.881, 0.785, 19.744], [8.249, 2.491, 13.798], [2.581, 6.838, 12.023], [0.265, 6.257, 5.462], [1.03, 7.616, 7.535], [5.348, 8.243, 6.088], [2.071, 10.156, 7.005], [5.714, 8.797, 8.659], [7.937, 3.423, 7.079], [9.82, 2.833, 10.201], [8.584, 0.428, 7.33], [2.485, 0.156, 10.248], [5.008, 3.755, 9.963], [1.668, 7.707, 10.997], [6.418, 3.913, 6.902], [10.377, 4.962, 6.369], [2.784, 7.264, 5.478], [4.556, 7.134, 10.484], [2.394, 9.029, 10.373], [8.826, 4.85, 11.189], [10.549, 7.811, 21.019], [0.256, 6.779, 8.7], [7.046, 2.334, 12.752], [0.175, 6.373, 18.997], [2.973, 2.084, 6.781], [9.526, 7.612, 9.398], [0.846, 8.879, 5.135], [8.424, 7.337, 11.907], [8.918, 4.305, 6.124], [10.038, 5.85, 15.108], [3.864, 1.048, 24.508], [10.484, 8.046, 23.045], [6.35, 2.796, 22.745], [8.892, 6.768, 20.388], [6.348, 6.295, 22.752], [5.772, 9.239, 11.534], [5.337, 4.07, 20.875], [8.456, 6.594, 18.281], [3.503, 5.036, 16.702], [6.349, 0.872, 12.765], [1.099, 9.794, 22.753], [2.438, 8.028, 20.8], [1.097, 6.296, 22.758], [2.098, 9.89, 17.162], [5.54, 10.393, 15.602], [2.571, 2.797, 24.137], [9.369, 0.656, 18.192], [9.113, 4.545, 24.514], [9.074, 2.801, 22.549], [2.566, 9.774, 19.132], [5.509, 9.734, 18.821], [3.826, 2.803, 22.553], [5.536, 7.115, 18.089], [10.484, 4.546, 23.042], [9.281, 4.671, 18.208], [0.857, 1.211, 18.317], [1.819, 5.842, 17.326], [1.653, 6.191, 20.55], [6.349, 9.795, 22.75], [1.065, 5.644, 15.503], [0.353, 4.581, 20.949], [3.825, 9.794, 22.556], [3.862, 4.545, 24.511], [9.071, 6.295, 22.557], [2.57, 6.294, 24.142], [1.092, 9.639, 20.456], [7.336, 3.911, 17.896], [6.543, 9.793, 20.453], [2.57, 9.794, 24.14], [0.966, 2.683, 19.736], [9.113, 1.048, 24.504], [9.111, 8.046, 24.515], [7.819, 9.794, 24.138], [2.75, 4.008, 20.26], [10.487, 1.046, 23.036], [6.672, 4.544, 24.563], [3.822, 6.295, 22.555], [7.821, 2.797, 24.134], [3.861, 8.045, 24.51], [5.237, 1.046, 23.039], [6.674, 1.048, 24.563], [1.422, 4.544, 24.569], [3.962, 8.212, 19.286], [7.819, 6.294, 24.14], [5.187, 8.293, 20.908], [5.987, 8.859, 16.991], [1.424, 1.047, 24.563], [1.421, 8.048, 24.573], [6.671, 8.046, 24.566], [4.664, 2.813, 18.711], [5.439, 1.326, 20.9], [2.836, 1.545, 20.352], [5.233, 4.545, 23.038], [9.073, 9.792, 22.555], [3.026, 6.317, 19.027], [7.802, 8.305, 20.462], [1.099, 2.798, 22.75], [5.234, 8.044, 23.039], [9.19, 4.832, 16.109], [9.665, 8.086, 17.508], [7.352, 5.586, 13.336], [9.443, 2.745, 19.171], [3.821, 8.755, 17.169], [6.415, 9.13, 13.586], [0.255, 8.274, 11.639], [3.306, 0.959, 16.749], [6.373, 7.94, 15.225], [8.509, 9.776, 13.956], [10.207, 9.371, 19.035], [10.427, 9.954, 16.493], [7.558, 3.06, 15.729], [6.442, 0.34, 10.514], [0.858, 4.156, 18.135], [7.573, 2.841, 20.46], [3.814, 9.168, 13.248], [5.448, 2.475, 16.08], [2.849, 10.557, 13.395], [0.303, 1.02, 20.919], [8.678, 1.652, 16.667], [8.23, 4.826, 20.217], [9.861, 5.687, 13.505], [4.82, 5.976, 12.995], [4.094, 2.777, 20.315], [9.594, 7.393, 15.509], [5.325, 5.079, 17.491], [1.269, 7.866, 17.194], [8.006, 9.337, 17.472], [2.106, 9.891, 14.983], [10.348, 9.397, 14.401]]}, "run_times": ["melt and quench of 2 cells with the learned potential PET-MAD, 64 runs (171 atoms): 2,659 to 7,281 s each on 4 vCPUs (AMD EPYC, Intel Xeon).", "r²SCAN relaxation, 127 runs (171 atoms): 703 to 15,956 s each on 16 vCPUs (AMD EPYC, Intel Xeon).", "HSE06 single point, 4 runs (171 atoms): 905 to 3,491 s each on 16 vCPUs (AMD EPYC, Intel Xeon).", "r²SCAN relaxation, with no result as it passed its time limit: 21,604 s on 16 vCPUs (AMD EPYC)."]}